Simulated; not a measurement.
{"material": "amorphous Zn₅₀In₄₀Sn₁₀ oxide", "nominal_atomic_percent": {"In": 17.39, "O": 56.52, "Sn": 4.35, "Zn": 21.74}, "how_its_cells_were_made": "The learned potential PET-MAD-S 1.6 cooled 6 melts of about 100 atoms (starting temperature 2800 to 3200 K) at 61 to 200 K/ps, with its pressure corrected to DFT's, to 45% of their starting temperature, and then to 300 K in a few ps. VASP, in r²SCAN+rVV10 without spin, then relaxed each glass's atoms and volume at 0 K. Springs kept the hot anions from pairing. So fast a quench leaves more disorder than a real glass has, and the composition may really crystallise or unmix.", "cell": "Number 3 of 6. One cell's values scatter about the glass's.", "atoms_in_the_cell": {"In": 18, "O": 57, "Sn": 4, "Zn": 22}, "structure": {"method": "A learned potential's quench, last relaxed in r²SCAN+rVV10 by our DFT code.", "cubic_cell_side_angstrom": 10.837, "positions_angstrom": {"In": [[0.07, 2.55, 6.17], [8.48, 1.07, 4.44], [5.76, 6.06, 5.42], [2.5, 4.63, 6.12], [0.41, 6.81, 6.12], [9.96, 8.59, 9.6], [9.07, 9.97, 6.88], [9.2, 10.47, 1.46], [5.36, 0.73, 2.27], [3.15, 6.81, 3.49], [7.78, 2.99, 7.38], [7.62, 4.64, 10.56], [6.14, 8.75, 3.39], [1.79, 2.98, 9.28], [4.88, 6.42, 0.51], [0.61, 9.98, 4.34], [7.39, 6.82, 7.98], [1.75, 0.82, 0.67]], "O": [[5.94, 3.65, 6.63], [10.31, 8.64, 5.7], [1.75, 0.56, 2.89], [2.97, 2.91, 0.3], [4.22, 2.53, 2.96], [1.96, 8.54, 3.08], [2.28, 0.78, 9.14], [9.83, 9.24, 3.09], [10.52, 10.3, 8.42], [8.43, 5.0, 7.43], [0.79, 7.65, 10.59], [9.21, 5.76, 9.91], [6.84, 4.59, 4.29], [1.95, 2.7, 5.34], [7.54, 7.05, 5.85], [1.69, 5.97, 4.61], [6.19, 1.91, 0.75], [1.0, 3.74, 2.52], [4.99, 1.45, 9.02], [3.33, 3.85, 7.97], [5.3, 8.16, 1.46], [4.58, 10.26, 3.69], [7.59, 7.21, 3.05], [7.54, 10.17, 5.29], [6.72, 1.9, 3.61], [7.04, 10.23, 2.12], [4.76, 7.61, 4.47], [8.61, 0.53, 10.48], [4.17, 4.73, 4.84], [1.21, 4.98, 9.92], [9.27, 1.49, 2.51], [10.75, 2.53, 8.24], [0.05, 7.13, 8.18], [9.82, 6.03, 4.62], [8.65, 4.13, 1.58], [7.58, 0.83, 7.69], [0.46, 4.68, 6.76], [5.28, 6.72, 7.33], [10.24, 0.56, 5.5], [3.68, 10.73, 0.71], [0.31, 2.19, 0.03], [8.89, 2.91, 5.56], [7.54, 2.94, 9.43], [6.28, 5.92, 9.62], [2.01, 10.07, 5.91], [0.29, 10.11, 0.62], [10.77, 6.55, 1.98], [5.99, 4.75, 1.24], [8.28, 8.63, 8.31], [5.94, 10.04, 9.91], [4.82, 1.46, 5.76], [4.6, 9.98, 7.27], [3.62, 6.31, 9.76], [8.64, 8.54, 0.44], [2.76, 8.92, 8.82], [2.5, 6.73, 7.09], [3.26, 5.81, 1.73]], "Sn": [[1.9, 6.95, 9.07], [6.85, 1.05, 9.73], [5.39, 3.09, 4.62], [4.02, 10.5, 9.37]], "Zn": [[0.26, 5.28, 3.42], [2.08, 4.5, 1.01], [3.68, 10.77, 5.44], [6.17, 10.82, 6.56], [10.32, 2.93, 1.62], [8.51, 4.96, 5.44], [1.51, 10.27, 7.77], [10.69, 5.87, 0.23], [8.85, 7.82, 4.62], [7.35, 5.33, 2.61], [4.65, 5.29, 8.47], [10.14, 1.15, 9.47], [9.16, 7.57, 2.03], [10.22, 5.03, 8.37], [3.12, 9.9, 2.45], [2.24, 2.39, 3.46], [3.94, 8.15, 7.18], [4.58, 2.45, 7.46], [0.83, 8.42, 1.53], [4.67, 3.28, 1.08], [7.65, 2.5, 1.92], [6.75, 9.0, 0.44]]}}, "density": {"method": "The volume that VASP's r²SCAN+rVV10 gave after the learned potential's quench.", "known_error": "It was 4% from the measured density (root mean square) in 45 oxide glasses and dense films.", "g_per_cm3": 6.38}, "thermal_conductivity": {"method": "Calculated by the harmonic theory of Allen and Feldman, in r²SCAN+rVV10 without spin, by our plane-wave PAW DFT code. That relaxed the cell's atoms again at its volume, to 0.003 eV/Å, and found its force constants by perturbation theory, at 500 eV and Γ. They were interpolated to 4×4×4 wavevectors, with the long-ranged forces of the Born charges. A mode's diffusivity sums its couplings to the others by the heat flux, and we gave that sum's delta function a Gaussian's standard deviation of 0.96 meV, which is four spacings of the lower half of the modes. The modes have Bose–Einstein statistics, and the structure is frozen at every temperature. Anharmonicity, the long free paths of sound waves, any electrons' heat and a film's interfaces are left out.", "known_error": "It usually reads low, and it failed its check on films. For about 55 bulk oxide glasses at room temperature, it gave a median 0.8 of the measured value, and 0.65 to 1.1 for eight in ten. About a quarter of those were measured as diffusivities, which we multiplied by our own heat capacities. For 19 oxide and nitride films the median was 0.8 too, but that range was 0.5 to 1.6, and it predicted the changes between one laboratory's films no better than assuming none. In–Zn and In–Ga–Zn oxides read 0.45 to 0.75, and no oxide of Hf or Zr could be checked. Other temperatures are nearly unchecked, and the cold values can be much lower still, as Si₃N₄'s was at 100 K.", "at_300_k_w_per_m_k": 0.777, "along_x_y_and_z_at_300_k_w_per_m_k": [0.814, 0.734, 0.782], "by_temperature_w_per_m_k": {"100 K": 0.45, "150 K": 0.583, "200 K": 0.673, "250 K": 0.735, "300 K": 0.777, "400 K": 0.827, "500 K": 0.853, "600 K": 0.869}}, "dielectric_response": {"method": "Perturbation theory in r²SCAN+rVV10 by our DFT code, on a shifted 2×2×2 mesh, with the ions' part from the harmonic modes at Γ. One soft mode can dominate that part in a cell.", "known_error": "These weren't themselves checked against measurements. In 356 oxide cells both constants were a median 2% above those of a method in VASP, whose static constant erred by about 25% against measured oxides. That one was 1.6 to 1.8 times too high for five of nine films with much La or Zr, and only 0.4 to 0.6 of the four highest measured constants, those of Nb₂O₅, SrTa₂O₆, LaLuO₃ and a bismuth borate.", "electronic_dielectric_constant": 4.46, "static_dielectric_constant": 15.0, "mean_born_charges_e": {"In": 3.23, "O": -2.12, "Sn": 4.06, "Zn": 2.12}}, "notes_on_the_results": {"remarks": ["2 of the 6 melts showed Bragg peaks at first, and ended amorphous only when cooled again, faster."]}, "run_times": ["r²SCAN+rVV10 relaxation, perturbation theory with a field and Allen–Feldman sums in our DFT code (101 atoms): 691 s on 16 vCPUs (AMD EPYC)."]}